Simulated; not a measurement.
{"material": "amorphous SiO₂/largely crystalline HfO₂ with an oxide layer of 75% Ta and 25% Ga", "family": "dipole layers between amorphous silica and largely crystalline hafnia", "design": {"dopant": "Ga", "codopant": "Ta", "share": 75}, "added_cations_1e14_per_cm2": {"Ga": 1.81, "Ta": 5.44}, "method": "Learned potentials made this structure. NEP89 quenched the two films, and PET-MAD relaxed them, and then, with every mass set to 25 u, melted the middle of the stack at 5000 K, held it at 3200 K for 4.5 ps, cooled it to 1400 K in 9 ps and then to 100 K, and relaxed it. r²SCAN at 500 eV (PAW, Γ point, dipole correction) then relaxed it for up to 12 steps, towards 0.12 eV/Å. Atoms tagged 0 stayed where the potentials put them, and those tagged 2 moved as one body. The undoped stacks' and crystalline oxides' values were calculated beforehand in the DFT code, with the same PAW files. A threshold shift is the vacuum step of a blank, which is the same stack with a layer of HfO₂, less this stack's.", "check_against_measurements": "This method missed its check: for six elements, differences between mean shifts were 0.32 V off, where 0.25 was allowed and predicting no change gives 0.44. That supports a large change's direction, and not its size. The other quantities are unchecked. No measured shift was compared for Ga.", "limits": "There is no silicon channel, gate metal or fixed charge, and the layer was put at the interface by hand. The potentials have no explicit long-range electrostatics. PET-MAD's energies favour large dipoles more than r²SCAN's do, so it probably exaggerates differences between layers. The slab's free faces can set its gap. The melt's height is fixed by an assumed volume for each oxide, which the added thickness mostly repeats.", "note": "This is one small glass. Its step scatters from glass to glass by 0.6 to 1.2 V, depending on the layer, so only the mean of many is a prediction. A state's shares are as the DFT code divides it among the atoms, and another division would give other shares.", "zero_of_the_shifts": "The blank only adds HfO₂ to HfO₂, which should shift nothing, yet its vacuum step lies 0.26 ± 0.05 V from that of the stack with no layer, for an unknown cause. So the zero of these shifts is unsure by about that much, and those from the blank were mostly more negative than the measured ones. This layer's mean shift is negative from the blank and positive from the stack with no layer, so the calculation doesn't show which way it moves a threshold.", "threshold_shift_of_all_cells_V": {"mean": -0.124, "standard_error": 0.075, "cells": 127, "mean_from_the_stack_with_no_layer": 0.145}, "r2SCAN": {"vacuum_step_hafnia_less_silica_eV": -0.541, "slab_gap_eV": 3.395, "highest_filled_state_shares": {"O": 0.96, "Si": 0.0, "Hf": 0.04, "Ga": 0.0, "Ta": 0.0}, "lowest_empty_state_shares": {"O": 0.35, "Si": 0.02, "Hf": 0.05, "Ga": 0.0, "Ta": 0.59}, "threshold_shift_V": -0.736, "largest_force_left_eV_per_angstrom": 0.053, "dopants": {"Ga": {"effective_coordination_number": 4.11, "oxygen_bond_angstrom": 1.883, "share_of_its_oxygens_on_Si": 0.0, "share_of_its_oxygens_on_Hf": 1.0}, "Ta": {"effective_coordination_number": 4.71, "oxygen_bond_angstrom": 1.931, "share_of_its_oxygens_on_Si": 0.29, "share_of_its_oxygens_on_Hf": 0.75}}, "Si_O_Si_bridges": 43, "oxygens_on_one_Si": 10, "O_O_bonds": 0}, "structure_from_the_learned_potentials": {"cell_angstrom": [10.5, 10.5, 30.0], "elements": "O O O O O O Si O Si Si Si O O O O O Si Si Si O O O O O O Si Si Si O O O Si O O O O Si O O O O Si O O O O Si Si O O Si Si O O Si O O O O O Si Si Si Si O O O Si O O O Si O O Hf O O Hf Hf Hf O O O Hf O O O O Hf O O O Hf O O Hf O O O O Hf O Hf O O Hf O O O O O O Hf Hf Hf O Hf Hf O O O Hf Hf O Hf O O O Hf O Hf O O O O O O O O Hf Hf O O Hf Ga O O Ta O Ga Ta O O O O O Ta O O O O O O O Ta O Ta Ta O O", "tags": "01000110010010111010110110011101111010000110111101110000110000011010101022221112112112212212212122211122122221112211111112221112121121212122221111111111111111111111111111", "positions_angstrom": [[2.609, 7.785, 8.51], [6.468, 7.2, 12.36], [5.663, 5.964, 8.727], [4.306, 8.141, 6.562], [8.296, 1.01, 6.399], [8.654, 8.466, 11.844], [8.243, 10.017, 11.522], [8.242, 5.737, 7.722], [5.286, 4.387, 8.661], [9.812, 4.563, 11.842], [10.488, 8.053, 6.676], [6.395, 3.799, 7.652], [3.428, 2.625, 11.927], [2.153, 3.563, 5.942], [4.938, 3.941, 10.21], [1.166, 9.656, 9.823], [3.497, 3.981, 11.017], [8.825, 5.439, 6.236], [1.282, 8.094, 9.374], [3.838, 4.085, 7.999], [4.804, 0.809, 10.659], [3.277, 5.42, 11.816], [0.274, 1.742, 6.232], [7.424, 2.801, 14.212], [1.398, 8.042, 15.8], [6.728, 1.001, 6.729], [0.624, 3.317, 6.476], [3.945, 9.782, 14.329], [7.721, 6.934, 9.989], [9.563, 0.254, 10.983], [6.477, 1.127, 8.357], [5.807, 0.178, 9.538], [7.806, 0.24, 12.909], [7.043, 10.042, 10.406], [5.385, 1.53, 13.226], [6.797, 8.0, 7.746], [0.805, 3.379, 9.591], [1.538, 8.068, 6.158], [9.853, 0.628, 8.426], [2.889, 5.972, 6.487], [6.051, 10.086, 6.305], [1.839, 6.226, 11.95], [0.959, 1.812, 9.991], [4.785, 4.361, 5.582], [8.068, 2.971, 16.784], [2.192, 4.034, 10.067], [4.24, 1.219, 12.141], [0.15, 0.427, 9.81], [9.567, 6.902, 5.938], [10.017, 4.07, 10.314], [2.304, 7.146, 14.779], [7.907, 7.058, 11.565], [9.976, 4.324, 5.906], [4.895, 9.647, 8.627], [7.15, 6.618, 8.539], [6.222, 2.207, 5.745], [0.723, 5.142, 12.339], [1.358, 7.112, 10.669], [7.487, 4.775, 5.473], [0.604, 3.731, 8.031], [3.409, 4.463, 6.465], [5.507, 8.925, 7.308], [6.265, 3.812, 6.031], [9.056, 3.121, 14.252], [1.862, 7.22, 13.233], [0.049, 7.833, 8.328], [9.487, 3.24, 12.702], [2.859, 7.511, 6.927], [8.681, 5.721, 12.039], [9.984, 9.557, 6.327], [2.934, 2.8, 16.905], [9.77, 0.587, 6.82], [8.912, 3.658, 22.513], [1.919, 8.909, 22.52], [7.163, 10.322, 22.998], [3.663, 1.263, 24.527], [0.17, 2.547, 20.7], [6.296, 3.855, 15.722], [1.994, 6.011, 19.995], [5.414, 2.41, 24.101], [9.102, 7.056, 16.87], [2.028, 4.124, 18.995], [3.668, 8.954, 24.478], [3.048, 0.825, 17.455], [5.903, 1.828, 15.991], [1.916, 6.187, 22.71], [7.165, 6.513, 24.522], [5.94, 3.65, 18.318], [7.164, 5.072, 22.997], [1.915, 3.659, 22.516], [0.29, 3.393, 17.047], [5.417, 3.656, 22.514], [3.664, 10.322, 23.002], [8.431, 7.616, 19.766], [8.914, 8.906, 22.516], [8.835, 3.023, 20.342], [0.166, 6.513, 24.524], [5.413, 0.935, 22.713], [7.165, 1.264, 24.523], [9.723, 1.832, 14.999], [9.254, 4.913, 16.975], [9.009, 4.556, 19.019], [8.913, 2.41, 24.098], [3.666, 3.704, 24.472], [3.613, 10.329, 20.989], [1.917, 7.658, 24.102], [1.915, 0.936, 22.712], [0.164, 1.264, 24.525], [3.666, 6.511, 24.523], [3.503, 4.871, 20.893], [0.642, 5.824, 17.402], [0.991, 0.674, 16.97], [0.164, 10.323, 23.001], [3.665, 5.072, 22.996], [8.761, 9.532, 19.916], [7.344, 10.146, 18.355], [5.438, 4.038, 20.281], [7.671, 8.687, 16.954], [7.371, 4.811, 20.896], [2.106, 1.01, 19.337], [6.854, 2.222, 20.111], [5.415, 7.659, 24.098], [1.915, 2.409, 24.1], [0.164, 8.955, 24.476], [5.385, 0.553, 20.359], [4.956, 0.936, 18.386], [9.01, 1.613, 18.656], [8.914, 0.934, 22.71], [1.98, 9.497, 20.175], [5.413, 8.907, 22.513], [6.87, 1.729, 17.964], [7.275, 10.362, 20.949], [5.415, 6.184, 22.708], [4.21, 2.388, 20.503], [7.162, 8.955, 24.473], [5.366, 6.079, 19.458], [7.165, 3.706, 24.474], [3.152, 7.645, 20.415], [0.162, 3.706, 24.471], [0.164, 5.074, 22.998], [8.915, 7.659, 24.101], [8.915, 6.186, 22.71], [0.086, 10.014, 20.736], [2.148, 2.728, 20.451], [8.862, 5.984, 20.364], [9.619, 9.223, 17.801], [5.572, 9.619, 14.231], [4.426, 7.881, 18.921], [3.092, 9.251, 18.324], [5.788, 5.698, 17.738], [0.34, 7.747, 17.388], [9.296, 4.528, 14.984], [0.152, 5.58, 20.861], [5.794, 7.681, 17.394], [3.803, 8.013, 14.541], [5.741, 5.468, 14.419], [2.604, 4.652, 17.078], [4.528, 4.809, 16.617], [0.927, 7.814, 19.198], [2.404, 5.653, 15.359], [5.438, 9.06, 19.767], [3.056, 6.278, 18.16], [7.698, 10.324, 15.743], [7.234, 5.345, 16.691], [6.762, 0.822, 14.4], [7.252, 7.735, 15.085], [5.832, 7.269, 14.125], [10.032, 1.757, 16.923], [3.434, 10.456, 12.907], [3.41, 10.475, 15.637]]}, "structure_after_r2SCAN": {"cell_angstrom": [10.5, 10.5, 30.0], "elements": "O O O O O O Si O Si Si Si O O O O O Si Si Si O O O O O O Si Si Si O O O Si O O O O Si O O O O Si O O O O Si Si O O Si Si O O Si O O O O O Si Si Si Si O O O Si O O O Si O O Hf O O Hf Hf Hf O O O Hf O O O O Hf O O O Hf O O Hf O O O O Hf O Hf O O Hf O O O O O O Hf Hf Hf O Hf Hf O O O Hf Hf O Hf O O O Hf O Hf O O O O O O O O Hf Hf O O Hf Ga O O Ta O Ga Ta O O O O O Ta O O O O O O O Ta O Ta Ta O O", "tags": "01000110010010111010110110011101111010000110111101110000110000011010101022221112112112212212212122211122122221112211111112221112121121212122221111111111111111111111111111", "positions_angstrom": [[2.609, 7.785, 8.51], [6.602, 7.361, 12.328], [5.663, 5.964, 8.727], [4.306, 8.141, 6.562], [8.296, 1.01, 6.399], [8.789, 8.561, 11.731], [8.301, 10.098, 11.473], [8.242, 5.737, 7.722], [5.286, 4.387, 8.661], [9.931, 4.685, 11.81], [10.488, 8.053, 6.676], [6.395, 3.799, 7.652], [3.478, 2.68, 11.946], [2.153, 3.563, 5.942], [4.98, 3.933, 10.203], [1.173, 9.685, 9.8], [3.547, 4.018, 11.015], [8.825, 5.439, 6.236], [1.284, 8.12, 9.364], [3.838, 4.085, 7.999], [4.843, 0.882, 10.624], [3.366, 5.482, 11.762], [0.274, 1.742, 6.232], [7.619, 2.927, 14.144], [1.632, 8.236, 15.678], [6.728, 1.001, 6.729], [0.624, 3.317, 6.476], [4.142, 9.874, 14.28], [7.75, 6.957, 9.965], [9.593, 0.385, 10.952], [6.477, 1.127, 8.357], [5.819, 0.183, 9.533], [7.896, 0.337, 12.847], [7.064, 10.065, 10.395], [5.496, 1.642, 13.179], [6.797, 8.0, 7.746], [0.858, 3.428, 9.585], [1.538, 8.068, 6.158], [9.853, 0.628, 8.426], [2.889, 5.972, 6.487], [6.051, 10.086, 6.305], [1.943, 6.304, 11.921], [1.003, 1.856, 9.957], [4.785, 4.361, 5.582], [8.349, 3.155, 16.667], [2.252, 4.059, 10.056], [4.333, 1.297, 12.122], [0.185, 0.478, 9.791], [9.567, 6.902, 5.938], [10.115, 4.21, 10.276], [2.511, 7.298, 14.679], [8.017, 7.158, 11.521], [9.976, 4.324, 5.906], [4.895, 9.647, 8.627], [7.15, 6.618, 8.539], [6.222, 2.207, 5.745], [0.842, 5.224, 12.353], [1.377, 7.144, 10.648], [7.487, 4.775, 5.473], [0.604, 3.731, 8.031], [3.409, 4.463, 6.465], [5.507, 8.925, 7.308], [6.265, 3.812, 6.031], [9.25, 3.244, 14.169], [2.035, 7.359, 13.144], [0.049, 7.833, 8.328], [9.614, 3.328, 12.603], [2.859, 7.511, 6.927], [8.814, 5.847, 12.011], [9.984, 9.557, 6.327], [3.228, 3.005, 16.82], [9.77, 0.587, 6.82], [9.248, 3.906, 22.363], [2.255, 9.157, 22.37], [7.499, 10.571, 22.848], [3.999, 1.511, 24.377], [0.495, 2.762, 20.579], [6.532, 4.043, 15.667], [2.308, 6.233, 19.878], [5.75, 2.658, 23.951], [9.378, 7.26, 16.79], [2.304, 4.342, 18.89], [4.004, 9.202, 24.328], [3.372, 1.046, 17.35], [6.104, 2.021, 15.913], [2.252, 6.435, 22.56], [7.501, 6.762, 24.372], [6.219, 3.842, 18.137], [7.5, 5.321, 22.847], [2.251, 3.907, 22.366], [0.6, 3.607, 16.868], [5.753, 3.904, 22.364], [4.0, 10.57, 22.851], [8.73, 7.832, 19.607], [9.25, 9.155, 22.366], [9.166, 3.229, 20.209], [0.502, 6.761, 24.374], [5.749, 1.184, 22.562], [7.501, 1.512, 24.373], [9.974, 1.982, 14.895], [9.532, 5.12, 16.832], [9.328, 4.747, 18.867], [9.249, 2.658, 23.948], [4.002, 3.953, 24.322], [3.94, 10.559, 20.843], [2.253, 7.906, 23.952], [2.251, 1.185, 22.562], [0.5, 1.513, 24.375], [4.002, 6.76, 24.373], [3.837, 5.104, 20.742], [0.909, 6.033, 17.292], [1.307, 0.894, 16.85], [0.5, 10.572, 22.851], [4.001, 5.321, 22.846], [9.091, 9.744, 19.798], [7.645, 10.345, 18.248], [5.757, 4.254, 20.125], [7.946, 8.882, 16.862], [7.696, 5.048, 20.74], [2.416, 1.229, 19.213], [7.171, 2.449, 19.964], [5.751, 7.907, 23.948], [2.251, 2.658, 23.95], [0.5, 9.203, 24.326], [5.713, 0.759, 20.23], [5.263, 1.138, 18.276], [9.331, 1.817, 18.54], [9.25, 1.182, 22.56], [2.3, 9.724, 20.058], [5.749, 9.155, 22.363], [7.176, 1.92, 17.843], [7.617, 10.602, 20.805], [5.751, 6.433, 22.558], [4.533, 2.612, 20.362], [7.498, 9.204, 24.323], [5.668, 6.292, 19.31], [7.501, 3.955, 24.324], [3.472, 7.874, 20.292], [0.498, 3.954, 24.321], [0.5, 5.322, 22.848], [9.251, 7.907, 23.951], [9.251, 6.434, 22.56], [0.414, 10.246, 20.604], [2.47, 2.939, 20.336], [9.168, 6.192, 20.186], [9.911, 9.445, 17.686], [5.772, 9.724, 14.212], [4.717, 8.105, 18.8], [3.401, 9.46, 18.192], [6.036, 5.928, 17.588], [0.614, 7.96, 17.291], [9.506, 4.677, 14.852], [0.454, 5.811, 20.708], [6.046, 7.893, 17.209], [3.994, 8.141, 14.478], [6.011, 5.654, 14.384], [2.842, 4.849, 16.978], [4.763, 5.033, 16.516], [1.237, 8.032, 19.087], [2.611, 5.804, 15.241], [5.769, 9.265, 19.614], [3.327, 6.49, 18.038], [7.889, 10.52, 15.661], [7.511, 5.544, 16.605], [6.911, 0.991, 14.346], [7.594, 7.929, 14.963], [6.094, 7.469, 14.128], [10.344, 1.958, 16.804], [3.591, 10.5, 12.861], [3.671, 10.639, 15.565]]}, "run_times": ["melt and quench of 2 cells with the learned potential PET-MAD, 64 runs (170 atoms): 2,412 to 5,219 s each on 4 vCPUs (AMD EPYC, Intel Xeon).", "r²SCAN relaxation, 128 runs (170 atoms): 120 to 754 s each on 16 vCPUs (AMD EPYC, Intel Xeon).", "HSE06 single point, 4 runs (170 atoms): 473 to 785 s each on 16 vCPUs (AMD EPYC, Intel Xeon)."]}